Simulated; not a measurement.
{"formula": "Y2Ni4ZnGa3", "space_group": "P-4m2", "property": "plasma frequency and Fermi velocity", "method": {"name": "r²SCAN", "program": "The DFT code and BoltzTraP2 26.3.1", "known_error": "In our tests on 28 metals, its plasma frequencies missed the measured ones by 13% in the median and were mostly too high, most of all in the magnets Fe and FeSn, at 1.7 and 2.6 times the measured."}, "notes": ["BoltzTraP2 interpolated the bands from 455 irreducible k-points. The sums over the Fermi surface are at 300 K, without spin–orbit coupling. The plasma frequency is Drude's, unscreened. All electrons are taken to have one mean free path λ, which isn't calculated. Correlations that make electrons heavier are left out.", "These are the figures of the magnetic order that is given, and can change much with that order."], "caution": "The crystal's structure or ground state is in some doubt; see the notes after the results.", "structure": {"cell": {"a": 3.97, "c": 10.113}, "sites": [["Y", "2g", 0, 0.5, 0.2496], ["Ni", "1a", 0, 0, 0], ["Ni", "1b", 0.5, 0.5, 0], ["Ni", "2g", 0, 0.5, 0.6381], ["Zn", "1c", 0.5, 0.5, 0.5], ["Ga", "1d", 0, 0, 0.5], ["Ga", "2g", 0, 0.5, 0.872]], "relaxed_in": "r²SCAN", "starting_structure": "a calculated one from the Alexandria database"}, "values": {"plasma_frequency_eV": 4.71, "rms_fermi_velocity_1e5_m_per_s": 4.76, "resistivity_times_mean_free_path_1e-16_ohm_m2": 11.1, "lowest_plasma_frequency_eV": 3.93, "highest_plasma_frequency_eV": 5.06, "resistivity_times_mean_free_path_along_best_axis_1e-16_ohm_m2": 9.29, "resistivity_times_mean_free_path_along_worst_axis_1e-16_ohm_m2": 17.8}, "ground_state": {"method": "r²SCAN", "program": "dft", "energy_above_hull_meV_per_atom": 30, "magnetic_order": "antiferromagnetic", "kind_of_order_is_decided_in_this_method": false}, "notes_on_the_results": {"notes": ["The plasma frequency is 5.06 eV in the ab plane and 3.93 along c, with a root mean square of 4.71. On their own k-mesh, these sums have 0.60 states per eV and atom at the Fermi level.", "The resistivity times λ is 9.29 × 10⁻¹⁶ Ω m² in the ab plane and 17.8 along c, with a harmonic mean of 11.1.", "The remaining notes are on the crystal's structure and ground state.", "The magnetic order is undecided, since the lowest states are too close to rank with confidence. DFT often gives a metal weak moments that the real one lacks, so this one's may not be real."]}, "run_times": {"this_property": ["r²SCAN single point with band energies, 8 runs (20 atoms, 324 k-points, spin-polarised): from 28 s (bands at 44 k-points) to 4.3 min (bands at 320 k-points) on 16 vCPUs (AMD EPYC), summing to 19 min.", "BoltzTraP2, band interpolation and Boltzmann transport, 4 runs (20 atoms, 40 bands): from 7 s (44 irreducible k-points) to 10 s (455 irreducible k-points) on 4 vCPUs (Intel Xeon), summing to 34 s.", "Together these used 5.1 vCPU-hours."]}}